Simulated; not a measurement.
{"formula": "FeO", "space_group": "C2/m", "property": "the band gap in LAK, TASK, mTASK or HLE17, semilocal stand-ins for a hybrid", "method": {"name": "a meta-GGA made for gaps, starting from the crystal as relaxed in r²SCAN+U (U = 2.5 eV on Fe)", "program": "VASP 6.6.1", "settings": {"functional": "TASK"}, "run_in": "TASK", "in_general": "Each meta-GGA is self-consistent on the ground state's structure and magnetic order, without spin–orbit coupling. Against measured gaps, our mean signed errors for s–p semiconductors and for insulators over 4.5 eV were: TASK +0.1 and −0.5 eV, mTASK +0.4 and +0.5, LAK −0.2 and −2.4, HLE17 −0.3 and −1.7, and r²SCAN −0.6 and −2.5. All were low for oxides with empty d shells, and TASK averaged −0.7 in oxides and fluorides. VASP gives the levels, and our own scripts find the band edges. Any check in GPAW calls Libxc through a wrapper of our own for LAK and HLE17, and makes some of its PAW files afresh.", "caveats": ["Real wüstite lacks some of its Fe. This is ideal FeO, starting from the slightly rhombohedral cell that was measured at 10 K."]}, "caution": "Some of these results are doubtful; see the notes after them.", "values": {"band_gap_in_TASK_in_eV": 0.42, "excess_of_the_least_direct_gap_over_the_band_gap_in_TASK_in_eV": 0.19}, "structure": {"cell": {"a": 5.113, "b": 3.202, "c": 3.185, "beta": 127.23}, "sites": [["Fe", "2a", 0, 0, 0], ["O", "2d", 0, 0.5, 0.5]], "relaxed_in": "r²SCAN+U (U = 2.5 eV on Fe)", "starting_structure": "a measured one from the Crystallography Open Database"}, "notes_on_the_results": {"notes": ["Band gap in TASK, by VASP, on the structure and in the magnetic order that r²SCAN+U gave: 0.42 eV, indirect. The least direct gap is 0.61 eV. That is in the zone of the magnetic cell, which is twice as large as the crystal's primitive cell and folds its bands. It has no U, but was started by a run in r²SCAN with one, in the ground state's filling of the d orbitals, and ended with markedly different occupations.", "Band gap in r²SCAN+U itself, by our DFT code in the ground state: 1.77 eV, indirect.", "Moments within atomic spheres in TASK: Fe 3.42 μB (r²SCAN+U has 3.37)."], "on_the_method": {"caveats": ["The run that gave this gap has no U, but was started by a run in r²SCAN with one, in the ground state's filling of the d orbitals, and ended with markedly different occupations."]}}, "run_times": {"this_calculation": ["VASP, TASK ground state and band-edge search, including its r²SCAN+U start (4 atoms, 240 k-points, spin-polarised): 7.0 min on 16 vCPUs (AMD EPYC)."]}}